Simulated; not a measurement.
{"formula": "Sr2NiAs2", "space_group": "C2/m", "property": "optical response and colour of a metal", "method": {"name": "r²SCAN", "program": "dft", "known_error": "In our tests on 21 metals, its reflectance near 633 nm missed the measured one by 4 percentage points in the median, but by 19 to 28 in copper, TiN and AuAl₂, and in an earlier test by 38 in VN."}, "notes": ["The spectrum is that of independent particles, without local fields or spin–orbit coupling. The free electrons' damping isn't calculated, but taken as 0.1 eV. The transitions between bands are smeared by 0.1 eV, and their lifetimes, which would smooth peaks and dips, are left out.", "A reflectance is a flat surface's at normal incidence, and the colour is that of its mirror reflection in daylight. They and ε are means over polarisations. The film is free-standing and has that mean ε, and the sunlight is AM1.5G. The sphere is far smaller than the wavelength, and a value for a range is a mean over photon energy.", "The lowest plasmon is taken as the first energy at which ε₁ rises through zero with an ε₂ under 2, or under 5 if that zero is sharp. The strongest peak of energy loss can lie far higher. Over 8 eV ε₁ often grazes zero, so the plasmon can be many eV wide, and another zero could have counted. Its energy hasn't been tested against measurement."], "structure": {"cell": {"a": 11.469, "b": 4.086, "c": 11.033, "beta": 108.99}, "sites": [["Sr", "4i", 0.0866, 0, 0.4007], ["Sr", "4i", 0.3079, 0, 0.8641], ["Ni", "4i", 0.4268, 0, 0.1811], ["As", "4i", 0.043, 0, 0.9033], ["As", "4i", 0.3472, 0, 0.3487]], "relaxed_in": "r²SCAN", "starting_structure": "a calculated one from the Alexandria database"}, "values": {"unscreened_plasma_energy_of_free_electrons_eV": 2.33, "least_unscreened_plasma_energy_over_polarisations_eV": 0.91, "polarisation_of_plasmon_and_onset": "in the direction in which the crystal conducts best", "lowest_plasmon_eV": 13.48, "interband_onset_eV": null, "reflectance_percent": {"450 nm": 34, "550 nm": 41, "633 nm": 39, "650 nm": 39}, "permittivity_at_633_nm": {"ε1": 4.2, "ε2": 12}, "interband_ε2": {"0.5 eV": 14, "0.75 eV": 8.4, "1 eV": 3.8, "1.25 eV": 5.2, "1.5 eV": 12, "2 eV": 12, "3 eV": 5.9, "5 eV": 6.7}, "colour_CIELAB": {"L*": 70, "a*": -5, "b*": 8, "C*": 9}, "sunlight_absorbed_by_an_opaque_piece_percent": 61, "daylight_through_a_10_nm_film_percent": 40, "width_of_hyperbolic_range_eV": 0.48, "absorption_of_a_small_sphere_in_water_um2_per_um3": {"400 to 700 nm": 19, "700 to 1350 nm": 6.5}, "mean_interband_ε2_from_800_to_2500_nm": 7.9}, "ground_state": {"method": "r²SCAN", "program": "dft", "energy_above_hull_meV_per_atom": 54, "magnetic_order": "none"}, "notes_on_the_results": {"notes": ["The free electrons' plasma energy is 2.33 eV (3.6 along b, 1.7 at 19° from a and 0.9 at 38° from c). The plasmon is given for light polarised in the direction in which the crystal conducts best. That polarisation's ε₁ first rises through zero at 1.33 eV, but with an ε₂ of 5.0 that is too damped to count as a plasmon. The lowest zero that is sharp, or has little loss, is the plasmon at 13.48 eV.", "Up to 8 eV, the mean ε₂ of the transitions between bands has a local peak of 14 at 1.8 eV. For light polarised in the direction in which the crystal conducts best, the ε₂ of the transitions between bands is already over 1 at 0.3 eV, the lowest energy that is looked at, so no onset is given. A clear window, in which it stays under 1 just above the plasmon, is looked for only where the plasmon lies under 5 eV.", "At 633 nm, by axis, ε is 0.34 + 24i at 17° from c, 3.1 + 7.6i along b and 9.2 + 4.7i at 36° from a. Depending on the polarisation, the reflectance runs from 29 to 56%, a contrast of 28 points by the unrounded values.", "Between 0.5 and 5 eV, a small sphere of it in water absorbs with its most prominent peak at 2.88 eV, where its cross-section for each volume is 28 μm² per μm³ and ε is −0.64 + 6.7i for the polarisation that absorbs most. By 5 eV that cross-section has risen further, to 44. The sphere's plasmon needs ε₁ near −3.5 and a small ε₂.", "From 0.57 eV to 1.05 eV the crystal is hyperbolic: ε₁ is negative for one polarisation and positive for another, and in both larger in size than ε₂. The loss matters least at 0.88 eV, where ε is −16 + 10i along b and 10 + 3.3i at 3° from c. Its lower end is set by the positive ε₁, and just beyond it ε is 6.0 + 6.8i at 50° from c. Its upper end is set by the negative ε₁, and just beyond it ε is −7.2 + 7.2i along b."]}, "run_times": {"this_property": ["r²SCAN single point with independent-particle optics (10 atoms, 288 k-points, 144-point k-mesh for the optics, 168 bands, k·p interpolation between the k-points): 53 s on 16 vCPUs (AMD EPYC)."]}}